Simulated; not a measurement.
{"formula": "TiPd", "space_group": "Pmma", "property": "magnetic ground state among collinear orders", "method": {"name": "r²SCAN", "program": "dft", "known_error": "On metals with no moment on V to Ni or in an f shell in our tests, it told rightly whether a magnet has a net moment or is an antiferromagnet in 4 of 7, gave moments to 7 of 18 that have no magnetic order, and made weak magnets' moments several times too large."}, "notes": ["The moments are spins alone, and a site's is that within a sphere whose radius is about 0.4 of its atom's shortest bond.", "A real form can lie above another if it is made at high pressure or temperature. DFT can also misrank two forms, as r²SCAN puts rutile above anatase, and hcp Co above bcc.", "r²SCAN can give a metal moments that are too large, or that the real one lacks, and can choose the wrong order."], "caution": "Some of these results are doubtful; see the notes after them.", "structure": {"cell": {"a": 4.508, "b": 2.837, "c": 4.856}, "sites": [["Ti", "2e", 0.25, 0, 0.1934], ["Pd", "2f", 0.25, 0.5, 0.6822]], "relaxed_in": "r²SCAN", "starting_structure": "a calculated one from the Materials Project"}, "values": {"magnetic_order": "antiferromagnetic", "kind_of_order_is_decided_in_this_method": false, "net_moment_μB_per_formula_unit": 0.0, "site_moments_μB": {"Ti": [0.7, -0.7]}, "list_of_orders": [{"order": "the ground state's order (spins opposed in none of the Ti–Ti pairs at 2.84 Å, none at 2.93 Å, all at 3.73 Å and all at 4.86 Å)", "energy_meV_per_magnetic_atom": -0.9}, {"order": "parallel spins", "energy_meV_per_magnetic_atom": 0}, {"order": "spins opposed in half of the Ti–Ti pairs at 2.84 Å, none at 2.93 Å, none at 3.73 Å and none at 4.86 Å", "energy_meV_per_magnetic_atom": 5.7}, {"order": "spins opposed in none of the Ti–Ti pairs at 2.84 Å, half at 2.93 Å, half at 3.73 Å and all at 4.86 Å (0.5 μB on Ti)", "energy_meV_per_magnetic_atom": 31}, {"order": "spins opposed in all of the Ti–Ti pairs at 2.84 Å, none at 2.93 Å, all at 3.73 Å and all at 4.86 Å (0.5 μB on Ti)", "energy_meV_per_magnetic_atom": 39}]}, "ground_state": {"method": "r²SCAN", "program": "dft", "energy_above_hull_meV_per_atom": 6}, "notes_on_the_results": {"notes": ["By their coarse meshes of k-points, the list's energies can be several meV off.", "The crystal lies 6 meV per atom above another structure of this formula, one built by analogy in space group P31m.", "The magnetic order is undecided, since the lowest states are too close to rank with confidence. One of them has a net moment of 1.0 μB per formula unit, and the values are for another. Spins are parallel out to 2.93 Å, and opposed in all of the Ti–Ti pairs at 3.73 Å and in none at 4.08 Å. The spins form (001) layers 1.9 to 3.0 Å apart, two up and two down.", "This is the lowest state found from 14 collinear starts. The list's distances and energies, per Ti, are from rougher runs with fewer k-points, on the structure relaxed from parallel spins. With the full k-points, and relaxed only where that promised a gain, this state lies 1.5 meV per Ti below parallel spins. The list leaves out further states, from +31 up."]}}